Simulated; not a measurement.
{"formula": "CsSr2NpO5", "space_group": "Immm", "property": "relaxed structure and formation energy", "method": {"name": "r²SCAN", "program": "dft", "known_error": "On compounds of Pa to Cm in our tests, with or without rVV10, it missed over 50 measured formation enthalpies by 0.07 to 0.08 eV per atom and 147 volumes by 2.2% on average."}, "notes": ["A learned potential took the relaxation's first steps, and DFT finished it. No distortion of lower symmetry was looked for, except any that an order of spins or orbitals brings, so the crystal may be unstable against one.", "The values with spin–orbit coupling rest on a further run, with no atom moved and the spins started along c. All the others leave it out. With Pa to Cm we haven't tested the coupling's effect on the formation energy against measurement, and it can differ much between functionals and between programs.", "The hull is built from a list of measured and predicted phases of these elements, in the same method. Most of those were relaxed by a learned potential and then loosely by DFT, which in a few left the potential's cell as it was.", "In our tests the cohesive energies of Th to Cm missed by up to 1 eV per atom.", "A label such as O1 counts that element's sites, in the structure's order.", "The formation energy is relative to bcc Cs, fcc Sr (ferromagnetic in r²SCAN, unlike the real metal; the moments lower that metal by about 8 meV per Sr atom), α-Np and O₂ molecules.", "Our list of phases has no other structure of this formula, so none was compared.", "A partly filled 5f shell has several states in r²SCAN, and a calculation can end in one that is up to 0.1 eV per atom above the lowest, with another gap and another ranking of the magnetic orders.", "The moments on neptunium are the spins alone, without the orbital moment, which opposes the spin and is usually as large or larger. The real moments on neptunium, and their order, may be quite different, or they may vanish.", "Neptunium has no stable isotope, so this crystal is radioactive.", "Its gap is called direct or indirect in the zone of the magnetic cell, which is twice as large as the crystal's primitive cell and folds its bands. r²SCAN puts the filled 5f levels of neptunium too high and the empty ones too low, so the real gap may be much wider than r²SCAN's, as it was by 1.5 to 2 eV in our tests of three dioxides.", "With spin–orbit coupling a gap in r²SCAN is usually too narrow, so it needn't be nearer the real one than the gap without.", "r²SCAN can choose the wrong magnetic order, or give one to a crystal that really has none."], "values": {"formation_energy_eV_per_atom": -2.993, "energy_above_hull_meV_per_atom": 11, "cohesive_energy_eV_per_atom": 5.53, "band_gap_eV": 1.24, "gap_is_direct": true, "least_direct_gap_eV": 1.24, "density_g_per_cm3": 6.29, "volume_Å3_per_atom": 18.33, "magnetic_order": "antiferromagnetic", "kind_of_order_is_decided_in_this_method": true, "net_moment_μB_per_formula_unit": 0.0, "formation_energy_with_spin_orbit_eV_per_atom": -3.009, "band_gap_with_spin_orbit_eV": 1.02, "dimensions_of_bonding": 3, "is_polar": false, "nearest_neighbours_Å": {"Np–O": 2.12, "Sr–O": 2.44, "Cs–O": 3.23}, "neighbours": {"Cs": "10 O (2 at 3.23 and 8 at 3.29 Å)", "Sr": "7 O (2 at 2.44, 1 at 2.58 and 4 at 2.78 Å)", "Np": "6 O (4 at 2.12 and 2 at 2.21 Å) [NpO₆ octahedron, angles 82 to 98°]", "O1": "2 Np at 2.21 Å (180° apart), 2 Sr at 2.58 Å and 2 Cs at 3.23 Å", "O2": "1 Np at 2.12 Å, 3 Sr (1 at 2.44 and 2 at 2.78 Å) and 2 Cs at 3.29 Å"}, "shortest_distances_of_other_pairs_Å": {"Sr–Np": 3.39, "Cs–Sr": 3.89, "Cs–Np": 3.91, "Sr–Sr": 3.96}, "lowest_mixture_of_other_formulas": [{"formula": "Sr2NpO4", "space_group": "Pbam", "share_of_atoms": 0.389, "formation_energy_eV_per_atom": -3.312, "structure_is_from": "OQMD"}, {"formula": "Cs4NpO5", "space_group": "I4/m", "share_of_atoms": 0.278, "formation_energy_eV_per_atom": -2.324, "structure_is_by_analogy": true}, {"formula": "Sr3NpO6", "space_group": "R-3", "share_of_atoms": 0.278, "formation_energy_eV_per_atom": -3.258, "structure_is_from": "Alexandria"}, {"formula": "SrO", "space_group": "Fm-3m", "share_of_atoms": 0.056, "formation_energy_eV_per_atom": -2.976, "structure_is_from": "the Materials Project"}], "energy_above_that_mixture_meV_per_atom": 11}, "structure": {"cell": {"a": 4.414, "b": 6.457, "c": 11.574}, "sites": [["Cs", "2a", 0, 0, 0], ["Sr", "4j", 0.5, 0, 0.2771], ["Np", "2c", 0.5, 0.5, 0], ["O", "2d", 0.5, 0, 0.5], ["O", "8l", 0, 0.2147, 0.3615]], "relaxed_in": "r²SCAN", "before_relaxation": {"source": "a calculated one from the Alexandria database", "space_group": "Immm", "cell": {"a": 4.394, "b": 6.529, "c": 11.706}, "sites": [["Cs", "2a", 0, 0, 0], ["Sr", "4j", 0.5, 0, 0.2764], ["Np", "2c", 0.5, 0.5, 0], ["O", "2d", 0.5, 0, 0.5], ["O", "8l", 0, 0.2155, 0.3626]]}}, "notes_on_the_results": {"notes": ["Through its 7 O, Sr shares faces with 2 Np, edges with 6 Sr, and corners with 1 Sr and 2 Np. Through its 6 O, Np shares faces with 4 Sr, and corners with 4 Sr and 2 Np (Np–O–Np 180°). That count leaves out Cs.", "A run with spin–orbit coupling can settle in several states, so it was started both afresh and from the saved density of a run without the coupling. The start from the density gives the values with the coupling, since it ended 37 meV per Np atom below the fresh start, which had a gap of 0.91 eV. These starts can't rule out a still lower state. Each run that read the density was on the DFT code, and its time includes a repeat of the run that saved it."]}, "run_times": {"relaxation_and_ground_state": ["The learned potential PET-OMat, first guess at the structure, which DFT may not use (9 atoms): 12 s on 4 vCPUs (AMD EPYC).", "r²SCAN single point, 7 runs: from 8 s (9 atoms, 120 k-points, light settings) to 1.7 min (9 atoms, 288 k-points, spin-polarised) on 4 vCPUs (Intel Xeon), summing to 6.4 min.", "r²SCAN single point, 10 runs (spin-polarised): from 11 s (18 atoms, 64 k-points, light settings) to 47 s (18 atoms, 60 k-points, light settings) on 16 vCPUs (Intel Xeon), summing to 3.8 min.", "r²SCAN relaxation (9 atoms, 240 k-points, spin-polarised, 7 steps): 60 s on 16 vCPUs (Intel Xeon).", "r²SCAN single point with band energies, 2 runs (18 atoms, 144 k-points, spin-polarised): 44 s (bands at 27 k-points) and 81 s (bands at 88 k-points) on 16 vCPUs (Intel Xeon).", "r²SCAN single point with band energies (18 atoms, 18 k-points, bands at 11 k-points, spin-polarised): 80 s on 4 vCPUs (Intel Xeon).", "r²SCAN+SOC single point with band energies, 2 runs (18 atoms, 18 k-points): 2.3 min (bands at 11 k-points) and 24 min (with a search for the band edges over many further k-points) on 16 vCPUs (Intel Xeon).", "r²SCAN+SOC single point with band energies, 2 runs (18 atoms, 18 k-points): 6.3 min (bands at 11 k-points) and 42 min (with a search for the band edges over many further k-points) on 4 vCPUs (Intel Xeon).", "Together these used 13 vCPU-hours."]}}